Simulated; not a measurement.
{"formula": "Co5ZnGa4", "space_group": "P4/mmm", "property": "altermagnetism and spin splitting", "method": {"name": "r²SCAN", "program": "dft", "known_error": "Its classing of a given order agreed with a second analysis for all 137 antiferromagnets in our tests, so it is as sure as the calculated order and structure."}, "notes": ["The remaining notes are on the crystal's structure and ground state.", "r²SCAN puts the magnetic metals Cr, Fe and Co too low in energy beside many of their compounds, so one that has been made can seem unstable, most of all where that element is among its competing phases.", "r²SCAN can give a metal moments that are too large, or that the real one lacks, and can choose the wrong order."], "caution": "The crystal's structure or ground state is in some doubt; see the notes after the results.", "structure": {"cell": {"a": 2.882, "c": 14.089}, "sites": [["Co", "1a", 0, 0, 0], ["Co", "2g", 0, 0, 0.1991], ["Co", "2g", 0, 0, 0.3973], ["Zn", "1d", 0.5, 0.5, 0.5], ["Ga", "2h", 0.5, 0.5, 0.1003], ["Ga", "2h", 0.5, 0.5, 0.3019]], "relaxed_in": "r²SCAN", "starting_structure": "a calculated one from the Alexandria database"}, "values": {"is_altermagnet": false, "largest_spin_moment_within_a_sphere_μB": 1.02}, "ground_state": {"method": "r²SCAN", "program": "dft", "energy_above_hull_meV_per_atom": 19, "magnetic_order": "antiferromagnetic"}, "notes_on_the_results": {"notes": ["In the calculated order, spins are opposed in all of the Co2–Co3 pairs at 2.79 Å and in all of the Co1–Co2 pairs at 2.81 Å. An element's sites are numbered as they come in the structure. The real crystal's pattern can be another.", "It isn't an altermagnet, since a translation takes one spin's atoms to the other's, which makes the two spins' bands the same at every k-point. None of the orders that were searched is one.", "The remaining notes are on the crystal's structure and ground state.", "In its magnetic order, a distortion strains the crystal by up to 2.2%, which is averaged out in the structure that is given."]}}